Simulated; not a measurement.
{"formula": "Rh5Al6", "space_group": "Immm", "property": "electric field gradients and quadrupole couplings", "method": {"name": "r²SCAN", "program": "dft", "known_error": "In our tests on 74 crystals, 83 quadrupole couplings of various elements lay typically 10% from the measured ones, and within 25% four times in five, though small ones can be far off."}, "notes": ["The gradients are for atoms at rest. Vzz is the tensor's principal value of largest size. A coupling is the size of eQVzz/h, for the isotope's tabulated quadrupole moment Q (Stone, IAEA, INDC(NDS)-0833, 2021). A site's number counts its element's sites in the structure's order."], "caution": "Some of these results are doubtful; see the notes after them.", "structure": {"cell": {"a": 4.212, "b": 5.816, "c": 12.64}, "sites": [["Rh", "2a", 0, 0, 0], ["Rh", "4i", 0, 0, 0.3292], ["Rh", "4j", 0.5, 0, 0.1619], ["Al", "4h", 0, 0.2344, 0.5], ["Al", "8l", 0, 0.2576, 0.1632]], "relaxed_in": "r²SCAN", "starting_structure": "a calculated one from the Alexandria database"}, "values": {"sites": {"Rh1": {"Vzz_1e21_V_per_m2": 5.97, "asymmetry": 0.08}, "Rh2": {"Vzz_1e21_V_per_m2": 0.99, "asymmetry": 0.03}, "Rh3": {"Vzz_1e21_V_per_m2": null}, "Al1": {"Vzz_1e21_V_per_m2": 2.31, "asymmetry": 0.87, "Vzz_axis": "along a", "isotope": "27Al", "quadrupole_coupling_size_MHz": 8.19, "highest_NQR_line_MHz": 2.21}, "Al2": {"Vzz_1e21_V_per_m2": 1.81, "asymmetry": 0.11, "Vzz_axis": "towards a neighbouring Rh", "isotope": "27Al", "quadrupole_coupling_size_MHz": 6.41, "highest_NQR_line_MHz": 1.92}}}, "ground_state": {"method": "r²SCAN", "program": "dft", "energy_above_hull_meV_per_atom": 24, "magnetic_order": "none"}, "notes_on_the_results": {"notes": ["In 10²¹ V/m², Vzz comes out as +0.44 (asymmetry 0.14) at Rh3. That isn't given as a value, since it changes much with the k-points.", "By Löwdin's projections, Al1's p orbital along the axis of Vzz holds 0.63 electrons, and the two across it 0.75 each on average; Al2's p orbital along the axis of Vzz holds 0.65 electrons, and the two across it 0.75 each on average. These counts move charge from anions to cations, so they compare only between sites with like neighbours, and to about 0.03 electron. In our tests an imbalance of under 0.2 electron followed the gradient poorly.", "At Rh1 and Rh2, a coarser mesh of k-points may change the gradient by up to a quarter, or by 0.04 × 10²¹ V/m² where it is small.", "Where the asymmetry is near 1, Vzz's sign and axis say little."]}, "run_times": {"this_property": ["r²SCAN single point with electric field gradients (11 atoms, 1,125 k-points): 8 s on 16 vCPUs (AMD EPYC).", "r²SCAN single point with electric field gradients (11 atoms, 576 k-points): 19 s on 4 vCPUs (AMD EPYC).", "r²SCAN single point (11 atoms, 576 k-points): 27 s on 4 vCPUs (AMD EPYC).", "Together these used 5.2 vCPU-minutes."]}}